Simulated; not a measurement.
{"formula": "LiNbO3", "space_group": "R-3", "property": "Bader charges", "method": {"name": "r²SCAN, with Bader's analysis of the density", "program": "our DFT code", "known_error": "In our tests on over 100 crystals, our DFT code's and VASP's mean charges of an element differed by 0.01 e in the median, and by about 0.3 e at most, in perchlorates, where our DFT code's match a calculation with all the electrons."}, "notes": ["A Bader charge is not an oxidation state: in a salt it's usually smaller, and in an alloy it also counts how the atoms share the space.", "Our own script averages the atoms' charges, and gives any maximum of the density on a bond between two like atoms of a non-metal or metalloid to those atoms.", "The remaining notes are on the crystal's structure and ground state.", "A real form can lie above another if it is made at high pressure or temperature. DFT can also misrank two forms, as r²SCAN puts rutile above anatase, and hcp Co above bcc.", "In a wide-gap oxide of Ti, V, Nb, Ta, Mo or W, the gap in r²SCAN is typically 0 to 15% below the measured edge of absorption, by our tests."], "values": {"mean_charges_e": {"Li": 0.92, "Nb": 2.8, "O": -1.24}, "mean_basin_volumes_Å3": {"Li": 3.3, "Nb": 9.2, "O": 14.4}}, "structure": {"cell": {"a": 5.209, "c": 14.219}, "sites": [["Li", "6c", 0, 0, 0.1433], ["Nb", "6c", 0, 0, 0.3562], ["O", "18f", 0.029, 0.3173, 0.2556]], "relaxed_in": "r²SCAN", "starting_structure": "a measured one from the Crystallography Open Database"}, "ground_state": {"method": "r²SCAN", "program": "our DFT code", "energy_above_hull_meV_per_atom": 31, "magnetic_order": "none"}, "notes_on_the_results": {"notes": ["The remaining notes are on the crystal's structure and ground state.", "The crystal lies 31 meV per atom above another structure of this formula, a measured one (COD 2101175) in space group R3c."]}, "run_times": {"this_property": ["Our DFT code, r²SCAN single point with Bader charges (10 atoms, 7×7×7 k-mesh): 8 s on 4 vCPUs (AMD EPYC)."]}}